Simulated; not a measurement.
{"formula": "Cu2NpCl6", "space_group": "P2_1/c", "property": "effective masses", "method": {"name": "r²SCAN+rVV10 without spin–orbit coupling or phonons, as the bare bands' conductivity masses, averaged over each edge's carriers at 300 K", "program": "The DFT code and BoltzTraP2 26.3.1"}, "notes": ["A carrier's mass is the harmonic mean over directions.", "The distance to the next band is the least at one k-point, among the states within 0.1 eV of the edge.", "A density-of-states mass is that of one band with both spins which would hold as many carriers.", "The moments are held in their order, which a real crystal may have lost at 300 K. Another order, even of nearly the same energy, can halve or double a heavy mass.", "Values are capped at 50 mₑ. A heavier mass is only rough, and the interpolation's noise can make it far too light.", "In reality an actinide's 5f bands are much changed by spin–orbit coupling and by correlation, which are left out, so the figures for any edge that is made of them are only a rough guide.", "Coordinates of k are in the reciprocal axes of the conventional cell.", "The remaining notes are on the crystal's structure and ground state.", "r²SCAN binds monovalent Cu in halides too weakly against divalent Cu and the metal, by 0.3 to 0.5 eV for each Cu atom in our tests against measurement. So it makes the real CuCl, CuBr and CuI unstable, and halides with less Cu too stable.", "A partly filled 5f shell has several states in r²SCAN, and a calculation can end in one that is up to 0.1 eV per atom above the lowest, with another gap and another ranking of the magnetic orders.", "The ground state's moments on neptunium are the spins alone, without the orbital moments that spin–orbit coupling brings. The real moments on neptunium, and their order, may be quite different, or they may vanish.", "r²SCAN puts the filled 5f levels of neptunium too high and the empty ones too low, so the real gap may be much wider than r²SCAN's, as it was by 1.5 to 2 eV in our tests of three dioxides.", "r²SCAN+rVV10 can choose the wrong magnetic order, or give one to a crystal that really has none."], "caution": "Some of these results are doubtful; see the notes after them.", "structure": {"cell": {"a": 6.137, "b": 6.291, "c": 12.491, "beta": 116.8}, "sites": [["Cu", "4e", 0.4434, 0.1587, 0.8463], ["Np", "2a", 0, 0, 0], ["Cl", "4e", 0.062, 0.1774, 0.8256], ["Cl", "4e", 0.2584, 0.6692, 0.0008], ["Cl", "4e", 0.4129, 0.1727, 0.1657]], "relaxed_in": "r²SCAN+rVV10", "starting_structure": "a calculated one from the Alexandria database"}, "values": {"electron_mass_mₑ": 21, "electron_masses_by_direction_mₑ": {"at 4° from a": 9.7, "at 4° from the normal to the ab plane": 50, "along b": "over 50"}, "electron_density_of_states_mass_mₑ": 16, "effective_density_of_conduction_states_at_300_K_per_cm3": 1.6e+21, "conduction_bottom_at": "near k = (0.46, 0.31, 0.04)", "distance_to_the_next_conduction_band_of_its_spin_eV": 0.0, "distance_to_the_conduction_bottom_of_the_other_spin_eV": 0.61, "hole_mass_mₑ": 8.8, "hole_masses_by_direction_mₑ": {"at 17° from a": 4.8, "along b": 12, "at 17° from the normal to the ab plane": 19}, "hole_density_of_states_mass_mₑ": 9.2, "effective_density_of_valence_states_at_300_K_per_cm3": 7e+20, "valence_top_at": "near k = (0.41, 0, −0.21)", "distance_to_the_next_valence_band_of_its_spin_eV": 0.0, "distance_to_the_valence_top_of_the_other_spin_eV": 0.09}, "ground_state": {"method": "r²SCAN+rVV10", "program": "dft", "energy_above_hull_meV_per_atom": 23, "magnetic_order": "ferromagnetic", "kind_of_order_is_decided_in_this_method": false}, "notes_on_the_results": {"notes": ["The conduction band comes within 0.02 eV of its bottom at the zone-boundary point k = (0.5, 0, 0) too.", "Electrons, whose edge lies at a point near k = (0.46, 0.31, 0.04): 9.72 mₑ at 4° from a, 49.9 at 4° from the normal to the ab plane and 56 along b, with a harmonic mean of 21.3. Their band comes within 0.02 eV of that edge at the zone-boundary point k = (0.5, 0, 0), where the gap counts as direct. Their density-of-states mass, that of one band with both spins which would hold as many carriers as all their valleys do, is 15.8 mₑ. At the edge's own wavevector, the next band of its spin lies 0.01 eV higher. Among the states within 0.1 eV of the edge, that vertical distance falls to zero. The other spin's edge lies about 0.61 eV higher.", "The valence band comes within 0.02 eV of its top at the zone-boundary point k = (0.5, 0, 0) too.", "The gap of these bands, 1.02 eV, is well under HSE06's, 2.27, so their edges may be other states than the real ones, or have other shapes.", "A check of the slopes at some points suggests that the interpolation makes the holes about 9% too heavy.", "The remaining notes are on the crystal's structure and ground state.", "The crystal's relaxation moved far from the starting structure.", "The crystal's strongest bonds, judged by their lengths, formed chains before its relaxation, and now form a three-dimensional network.", "The magnetic order is undecided, since the lowest states are too close to rank with confidence."], "on_the_method": {"known_error": "We have no test on magnets or on bands as narrow as its electrons' and holes', whose masses depend strongly on the functional, and whose real carriers often hop as small polarons."}}, "run_times": {"this_property": ["r²SCAN+rVV10 single point with band energies, 7 runs (18 atoms, 96 k-points, spin-polarised): from 74 s (bands at 2 k-points) to 3.0 min (bands at 320 k-points) on 16 vCPUs, summing to 16 min.", "BoltzTraP2, band interpolation and Boltzmann transport (18 atoms, 30 bands, 473 irreducible k-points): 33 s on 4 vCPUs (AMD EPYC).", "Together these used 4.2 vCPU-hours."]}}